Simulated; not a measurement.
{"formula": "Ca2Co3Ga9", "space_group": "C2/c", "property": "Bader charges", "method": {"name": "r²SCAN, with Bader's analysis of the density", "program": "our DFT code", "known_error": "In our tests on over 100 crystals, our DFT code's and VASP's mean charges of an element differed by 0.01 e in the median, and by about 0.3 e at most, in perchlorates, where our DFT code's match a calculation with all the electrons."}, "notes": ["Sites are numbered by element in the order of the structure's list, and are given only where an element's atoms differ by 0.05 e or more.", "A Bader charge is not an oxidation state: in a salt it's usually smaller, and in an alloy it also counts how the atoms share the space.", "Our own script averages the atoms' charges, and gives any maximum of the density on a bond between two like atoms of a non-metal or metalloid to those atoms.", "Electrons between the atoms, as in an electride, count as an atom's unless the density has a maximum there.", "The remaining notes are on the crystal's structure and ground state.", "r²SCAN puts the magnetic metals Cr, Fe and Co too low in energy beside many of their compounds, so one that has been made can seem unstable, most of all where that element is among its competing phases."], "values": {"mean_charges_e": {"Ca": 1.31, "Co": -0.54, "Ga": -0.11}, "charges_of_unlike_sites_e": {"Ga1": -0.2, "Ga2": -0.08, "Ga3": -0.02, "Ga4": -0.2, "Ga5": -0.09}, "mean_basin_volumes_Å3": {"Ca": 12.7, "Co": 14.8, "Ga": 16.6}}, "structure": {"cell": {"a": 12.603, "b": 7.245, "c": 10.483, "beta": 113.64}, "sites": [["Ca", "8f", 0.1675, 0.083, 0.2502], ["Co", "4c", 0.25, 0.25, 0], ["Co", "8f", 0.086, 0.2428, 0.5005], ["Ga", "4e", 0, 0.3689, 0.25], ["Ga", "8f", 0.0623, 0.0885, 0.9363], ["Ga", "8f", 0.1, 0.4183, 0.0571], ["Ga", "8f", 0.1057, 0.311, 0.7491], ["Ga", "8f", 0.2257, 0.4194, 0.4361]], "relaxed_in": "r²SCAN", "starting_structure": "a calculated one from the Alexandria database"}, "ground_state": {"method": "r²SCAN", "program": "our DFT code", "energy_above_hull_meV_per_atom": 35, "magnetic_order": "none"}, "run_times": {"this_property": ["Our DFT code, r²SCAN single point with Bader charges (28 atoms, 192 k-points): 76 s on 16 vCPUs (Intel Xeon)."]}}